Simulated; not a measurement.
{"formula": "CaRh2Sn4", "space_group": "Pnma", "property": "Mössbauer parameters", "of": {"nucleus": "119Sn"}, "method": {"name": "r²SCAN", "program": "dft", "known_error": "In our tests its isomer shifts missed 27 measured ones by 0.12 mm/s on average, and its splittings were typically a quarter off, and too large for tin(II)."}, "notes": ["The parameters are for atoms at rest. Velocities are for the γ ray of 23.87 keV. The splitting has the sign of eQVzz, for the excited level's tabulated quadrupole moment Q of −132 mb (Stone, IAEA, INDC(NDS)-0833, 2021). A site's number counts its element's sites in the structure's order.", "The isomer shift is against CaSnO₃ or SnO₂, from the density at the nucleus by a straight line that is fitted to the measured shifts of 27 sites. How well it ranks similar crystals hasn't been tested.", "Spin–orbit coupling is left out, which can move the gradients at and beside Sn. In our tests it moved some heavy elements' by next to nothing, and Bi's in Bi₂Se₃ by over half."], "structure": {"cell": {"a": 18.45, "b": 4.424, "c": 7.237}, "sites": [["Ca", "4c", 0.1432, 0.25, 0.0093], ["Rh", "4c", 0.214, 0.25, 0.5199], ["Rh", "4c", 0.4641, 0.25, 0.7548], ["Sn", "4c", 0.0675, 0.25, 0.479], ["Sn", "4c", 0.3062, 0.25, 0.2289], ["Sn", "4c", 0.3174, 0.25, 0.8064], ["Sn", "4c", 0.4672, 0.25, 0.3718]], "relaxed_in": "r²SCAN", "starting_structure": "a calculated one from the Alexandria database"}, "values": {"sites": {"Sn1": {"isomer_shift_mm_per_s": 1.91, "quadrupole_splitting_mm_per_s": 0.66, "Vzz_1e21_V_per_m2": -7.73, "asymmetry": 0.43, "Vzz_axis": "at 19° to its shortest bond (to Rh)"}, "Sn2": {"isomer_shift_mm_per_s": 1.91, "quadrupole_splitting_mm_per_s": -1.06, "Vzz_1e21_V_per_m2": 12.8, "asymmetry": 0.01, "Vzz_axis": "along a"}, "Sn3": {"isomer_shift_mm_per_s": 1.78, "quadrupole_splitting_mm_per_s": -0.46, "Vzz_1e21_V_per_m2": 5.33, "asymmetry": 0.45, "Vzz_axis": "towards a neighbouring Rh"}, "Sn4": {"isomer_shift_mm_per_s": 1.96, "quadrupole_splitting_mm_per_s": -1.06, "Vzz_1e21_V_per_m2": 12.7, "asymmetry": 0.11, "Vzz_axis": "at 87° to its shortest bond (to Rh)"}}, "mean_isomer_shift_mm_per_s": 1.89}, "ground_state": {"method": "r²SCAN", "program": "dft", "energy_above_hull_meV_per_atom": 6, "magnetic_order": "none"}, "notes_on_the_results": {"notes": ["By Löwdin's projections, Sn1's valence shell holds 1.44 s and 2.49 p electrons, of which the p orbital along the axis of Vzz holds 0.88 electrons, and the two across it 0.81 each on average; Sn2's valence shell holds 1.39 s and 2.70 p electrons, of which the p orbital along the axis of Vzz holds 0.82 electrons, and the two across it 0.94 each on average; Sn4's valence shell holds 1.40 s and 2.67 p electrons, of which the p orbital along the axis of Vzz holds 0.80 electrons, and the two across it 0.94 each on average. These counts move charge from anions to cations, so they compare only between sites with like neighbours, and to about 0.03 electron. In our tests an imbalance of under 0.2 electron followed the gradient poorly. In a few test crystals an s electron was worth about +3.6 mm/s of shift, and a p electron −0.4."]}, "run_times": {"this_property": ["r²SCAN single point with electric field gradients, 2 runs (28 atoms): 44 s (100 k-points) and 47 s (160 k-points) on 16 vCPUs (Intel Xeon).", "r²SCAN single point (28 atoms, 160 k-points): 71 s on 16 vCPUs (AMD EPYC).", "Together these used 43 vCPU-minutes."]}}